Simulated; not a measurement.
{"formula": "Ag3TiBr2F6", "space_group": "C2/m", "property": "magnetic ground state among collinear orders", "method": {"name": "r²SCAN", "program": "dft", "known_error": "On oxides and halides that come out as metals without a U in our tests, it told rightly whether a magnet has a net moment or is an antiferromagnet in 25 of 44, and gave moments to 32 of 38 that have no magnetic order. Its competing phases and elements may have used any of our builds. Put on one zero, their energies agreed within 0.13 meV per atom in nine of ten, but about one magnetic run in fifty ended in another state."}, "notes": ["The moments are spins alone, and a site's is that within a sphere whose radius is about 0.4 of its atom's shortest bond.", "A label such as Ag1 counts that element's sites, in the structure's order.", "Without a U, r²SCAN can turn an insulating oxide or halide with moments into a metal.", "r²SCAN can give a metal moments that are too large, or that the real one lacks, and can choose the wrong order."], "caution": "Some of these results are doubtful; see the notes after them.", "values": {"magnetic_order": "ferromagnetic", "kind_of_order_is_decided_in_this_method": true, "net_moment_μB_per_formula_unit": 0.87, "magnetisation_T": 0.049, "site_moments_μB": {"Ag1": 0.27, "Ag2": 0.09, "Br": 0.12}, "spin_polarisation_at_fermi_level_percent": -56, "list_of_orders": [{"order": "parallel spins", "energy_meV_per_magnetic_atom": 0}, {"order": "spins opposed in all of the Ag1–Ag1 pairs at 4.87 Å, all at 6.44 Å and half at 7.34 Å", "energy_meV_per_magnetic_atom": 5.7}, {"order": "spins opposed in none of the Ag1–Ag1 pairs at 4.87 Å, all at 6.44 Å and half at 7.34 Å", "energy_meV_per_magnetic_atom": 8.6}, {"order": "spins opposed in all of the Ag1–Ag1 pairs at 4.87 Å, half at 6.44 Å and 1/4 at 7.34 Å", "energy_meV_per_magnetic_atom": 8.6}]}, "structure": {"cell": {"a": 13.192, "b": 6.443, "c": 4.871, "beta": 88.42}, "sites": [["Ag", "2a", 0, 0, 0], ["Ag", "4f", 0.25, 0.25, 0.5], ["Ti", "2d", 0, 0.5, 0.5], ["Br", "4i", 0.1901, 0, 0.1236], ["F", "4i", 0.3787, 0, 0.7061], ["F", "8j", 0.0562, 0.2898, 0.7179]], "relaxed_in": "r²SCAN", "starting_structure": "a calculated one from the Alexandria database"}, "ground_state": {"method": "r²SCAN", "program": "dft", "energy_above_hull_meV_per_atom": 13}, "notes_on_the_results": {"notes": ["By their coarse meshes of k-points, the list's energies can be several meV off.", "The polarisation is averaged over about 0.1 eV, and is negative since it favours the minority spin.", "This is the lowest state found from 11 collinear starts. The list's distances and energies, per magnetic atom, are from rougher runs with fewer k-points, on the structure relaxed from parallel spins. With the full k-points, and relaxed only where that promised a gain, the best other state lies 4.2 meV per magnetic atom higher. The list leaves out further states, from +10.6 up. The atoms that count as magnetic here are 1/3 of the Ag.", "The ground state's Fermi level lies about 0.3 eV below a gap of about 2.6 eV, with 1 hole between them for every 12 atoms. It isn't a half-metal: the majority spin has a gap of 2.74 eV, but the Fermi level lies 0.16 eV below it."]}}